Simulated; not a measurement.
{"formula": "MgGeN2", "space_group": "Pna2_1", "property": "quasiparticle band gap", "method": {"name": "G₀W₀ from r²SCAN, without phonons or spin–orbit coupling, but for the values that name the coupling", "program": "dft", "known_error": "In our tests on 44 semiconductors without heavy atoms, none an oxide, G₀W₀ from r²SCAN missed the measured band gap by 0.15 eV on average, and was more often too wide."}, "notes": ["For the gap with spin–orbit coupling, each band edge is moved as the coupling moves it in r²SCAN.", "Excitons absorb light below this gap: by some tens of meV in a covalent semiconductor, by up to several tenths of an eV in an oxide, and by 1 to 4 eV where molecular ions or separate groups, such as NO₂⁻ or VO₄³⁻, hold them.", "The DFT code gives the quasiparticle levels, and our own scripts extrapolate them in plane waves and k-points and interpolate them onto a denser mesh of k-points."], "structure": {"cell": {"a": 5.498, "b": 6.606, "c": 5.171}, "sites": [["Mg", "4a", 0.0849, 0.1234, 0], ["Ge", "4a", 0.0736, 0.6258, 0.0078], ["N", "4a", 0.0598, 0.6066, 0.3673], ["N", "4a", 0.1006, 0.1439, 0.406]], "relaxed_in": "r²SCAN", "starting_structure": "a calculated one from the Materials Project"}, "values": {"band_gap_eV": 4.63, "gap_type": "direct", "valence_top_at": "Γ", "conduction_bottom_at": "Γ", "least_direct_gap_eV": 4.63, "numerical_error_eV": 0.06, "quasiparticle_weight_at_valence_top": 0.79, "quasiparticle_weight_at_conduction_bottom": 0.82, "gap_between_the_same_states_in_r²SCAN_eV": 3.35, "gap_between_the_same_states_with_bare_exchange_eV": 11.1, "band_gap_with_spin_orbit_eV": 4.63, "least_direct_gap_with_spin_orbit_eV": 4.63}, "measured": ["Measured on MgGeN2 (Pna21): band gap 4.28 eV (film, optical transmittance)."], "ground_state": {"method": "r²SCAN", "program": "dft", "energy_above_hull_meV_per_atom": 0, "band_gap_eV": 3.35, "magnetic_order": "none"}, "notes_on_the_results": {"notes": ["On 32 k-points, with the screening and the empty bands cut off at 100 eV, G₀W₀'s gap is an unconverged 4.42 eV. Extrapolating the mesh, from 16 and 32 points, changes that by −0.01 eV. Extrapolating the basis, by runs with harder PAW files and cutoffs of up to 260 eV on a coarser mesh, and by a remainder that is fitted to higher cutoffs in small cells, changes it by +0.22 eV. The numerical error is about ±0.06 eV, mostly from the basis.", "Spin–orbit coupling changes r²SCAN's gap by under 0.02 eV.", "The remaining notes are on the crystal's structure and ground state.", "An estimate puts this formula's other structure higher. It rests on a stored DFT result in the DFT code's r²SCAN+rVV10, shifted by a fit to the scale of the DFT code's r²SCAN. Only the shift depends on a structure that a learned potential relaxed."]}, "run_times": {"this_property": ["G₀W₀@r²SCAN quasiparticle energies with their ground state, 5 runs (16 atoms): from 12 s (2 k-points, 494 bands, 100 eV screening cutoff) to 7.7 min (2 k-points, 1,856 bands, 260 eV screening cutoff) on 4 vCPUs, summing to 17 min.", "G₀W₀@r²SCAN quasiparticle energies with their ground state (16 atoms, 32 k-points, 494 bands, 100 eV screening cutoff): 4.6 min on 16 vCPUs (AMD EPYC).", "r²SCAN+SOC single point with band energies (16 atoms, 54 k-points, with a search for the band edges): 2.3 min on 16 vCPUs (Intel Xeon).", "r²SCAN single point with band energies (16 atoms, 54 k-points, bands at 1 k-point): 18 s on 4 vCPUs (Intel Xeon).", "Together these used 3.0 vCPU-hours."]}}